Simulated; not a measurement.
{"formula": "CsAuThTe3", "space_group": "Cmcm", "property": "effective masses", "method": {"name": "r²SCAN+rVV10 without spin–orbit coupling or phonons, as the bare bands' conductivity masses, averaged over each edge's carriers at 300 K", "program": "The DFT code and BoltzTraP2 26.3.1", "known_error": "We have no test on the bands of thorium, whose masses depend strongly on the functional."}, "notes": ["A carrier's mass is the harmonic mean over directions.", "The distance to the next band is the least at one k-point, among the states within 0.1 eV of the edge.", "In reality an actinide's 5f bands are much changed by spin–orbit coupling and by correlation, which are left out, so the figures for any edge that is made of them are only a rough guide.", "Coordinates of k are in the reciprocal axes of the conventional cell.", "The remaining notes are on the crystal's structure and ground state.", "The gap in r²SCAN+rVV10 is typically 20 to 30% too narrow, by our tests."], "values": {"electron_mass_mₑ": 1.2, "electron_masses_by_direction_mₑ": {"along a": 0.53, "along c": 2.2, "along b": 5.1}, "electron_density_of_states_mass_mₑ": 1.8, "effective_density_of_conduction_states_at_300_K_per_cm3": 6.1e+19, "conduction_bottom_at": "zone-boundary point k = (0, 1, 0)", "distance_to_the_next_conduction_band_eV": 0.0, "hole_mass_mₑ": 0.56, "hole_masses_by_direction_mₑ": {"along a": 0.24, "along c": 1.0, "along b": 6.3}, "hole_density_of_states_mass_mₑ": 0.95, "effective_density_of_valence_states_at_300_K_per_cm3": 2.3e+19, "valence_top_at": "Γ", "distance_to_the_next_valence_band_eV": 0.31}, "structure": {"cell": {"a": 4.479, "b": 16.741, "c": 11.585}, "sites": [["Cs", "4c", 0, 0.2507, 0.25], ["Au", "4c", 0, 0.535, 0.25], ["Th", "4a", 0, 0, 0], ["Te", "4c", 0, 0.9324, 0.25], ["Te", "8f", 0, 0.3727, 0.5516]], "relaxed_in": "r²SCAN+rVV10", "starting_structure": "a calculated one from the Open Quantum Materials Database"}, "ground_state": {"method": "r²SCAN+rVV10", "program": "dft", "energy_above_hull_meV_per_atom": 0, "magnetic_order": "none"}, "notes_on_the_results": {"notes": ["The conduction band comes within 0.02 eV of its bottom at Γ too."]}, "run_times": {"this_property": ["r²SCAN+rVV10 single point with band energies, 6 runs (12 atoms, 24 k-points): from 21 s (bands at 78 k-points) to 70 s (bands at 320 k-points) on 16 vCPUs (Intel Xeon), summing to 3.9 min.", "BoltzTraP2, band interpolation and Boltzmann transport (12 atoms, 5 bands, 463 irreducible k-points): 12 s on 4 vCPUs (AMD EPYC).", "Together these used 63 vCPU-minutes."]}}